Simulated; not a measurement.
{"formula": "Ni7PdSi8", "space_group": "P-1", "property": "surface energy and work function", "of": {"face": "(0 1 0)", "terminations": ["Si, with Ni at 0.19 Å and Ni at 0.55 Å beneath it as cut", "Ni, with Si at 0.21 Å, Si at 0.29 Å, Ni at 0.46 Å, Si at 0.69 Å and Pd at 0.87 Å beneath it as cut"]}, "method": {"name": "r²SCAN on a slab", "program": "dft", "known_error": "In our r²SCAN tests, work functions were 0.2 eV too low on average and up to 0.7 (37 faces of 16 crystals), and five elements' mean surface energies within 21% of measurement; compounds' are untested."}, "notes": ["The slab has no spin, so any moment that Ni would take up at the face is left out.", "The surface stress is rough: in our test on one face of a metal, it went from 0.8 to 1.9 N/m with the mesh and the thickness.", "The cut breaks 23.7 Ni–Si (2.24 to 2.47 Å), 6.8 Ni–Ni (2.69 to 2.72 Å), 5.1 Si–Si (2.62 to 2.67 Å), 3.4 Ni–Pd (2.70 Å) and 3.4 Pd–Si (2.40 Å) bonds per nm², for the two new faces together.", "The slab's two sides differ, so its energy and stress are their means, and any pair of numbers is in the order of the terminations.", "The slab is bare and stoichiometric. A learned potential (PET-OMat) chose its cut and starting positions, from which r²SCAN relaxed it, with its middle held. A reconstruction may have been missed, and no other thickness was tried."], "values": {"mean_surface_energy_J_per_m2": 1.84, "work_function_eV": [4.89, 4.75], "mean_tensile_surface_stress_averaged_over_directions_N_per_m": 2.1, "outer_atoms_move_out_from_slab_middle_A": [{"Si": -0.36}, {"Ni": -0.25}]}, "structure": {"cell": {"a": 7.653, "b": 7.67, "c": 8.481, "alpha": 114.39, "beta": 114.27, "gamma": 94.95}, "sites": [["Ni", "2i", 0.029, 0.3393, 0.3773], ["Ni", "2i", 0.1616, 0.9668, 0.6213], ["Ni", "2i", 0.2247, 0.9147, 0.1267], ["Ni", "2i", 0.2777, 0.5907, 0.8701], ["Ni", "2i", 0.3405, 0.5273, 0.3751], ["Ni", "2i", 0.4137, 0.2195, 0.1277], ["Ni", "2i", 0.4686, 0.1564, 0.6196], ["Pd", "2i", 0.0921, 0.2783, 0.8748], ["Si", "2i", 0.064, 0.6349, 0.382], ["Si", "2i", 0.1118, 0.1894, 0.1309], ["Si", "2i", 0.1414, 0.0673, 0.3821], ["Si", "2i", 0.2111, 0.622, 0.1345], ["Si", "2i", 0.3063, 0.8897, 0.8744], ["Si", "2i", 0.3629, 0.4448, 0.6257], ["Si", "2i", 0.4016, 0.3053, 0.8747], ["Si", "2i", 0.4418, 0.8598, 0.6236]], "relaxed_in": "r²SCAN", "starting_structure": "an ordered model of a disordered alloy, made by putting other elements into a structure from the Materials Project or the Crystallography Open Database and relaxing it with the learned potential PET-OMat", "slab": {"atoms": 64, "thickness_A": 13.3, "surface_cell": {"a": 7.65, "b": 8.48, "gamma": 65.7}}}, "ground_state": {"method": "r²SCAN", "program": "dft", "energy_above_hull_meV_per_atom": 21, "magnetic_order": "none"}, "notes_on_the_results": {"notes": ["Another cut of this face gives 1.81 J/m², as the mean of its two sides.", "Another cut of this face gives 1.86 J/m²."]}, "run_times": {"this_property": ["The learned potential PET-OMat, first guess at the structure, which DFT may not use (32 atoms): 12 s on 4 vCPUs (AMD EPYC).", "The learned potential PET-OMat, screening and relaxations of candidate slabs, 3 runs (at most 112 atoms): from 50 s (1 face) to 3.7 min (14 faces) on 16 vCPUs, summing to 5.4 min.", "r²SCAN relaxation in a fixed cell, 6 runs (cell with vacuum): from 81 s (64 atoms, 25 k-points, 5 steps) to 3.2 min (64 atoms, 25 k-points, 7 steps) on 16 vCPUs (AMD EPYC), summing to 14 min.", "r²SCAN single point, 9 runs: from 1.7 min to 4.7 min (both of those: 64 atoms, 56 k-points, cell with vacuum) on 16 vCPUs (AMD EPYC), summing to 24 min.", "Together these used 11 vCPU-hours.", "These runs were for 6 cuts of its faces together."]}}